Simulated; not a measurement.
{"formula": "ZrNi", "space_group": "Cmcm", "property": "sound speeds, the Debye temperature, and rough estimates of the thermal conductivity", "method": {"name": "Christoffel's equation for sound, starting from the crystal as relaxed in rev-vdW-DF2", "program": "VASP 6.6.1", "run_in": "rev-vdW-DF2", "by_quantity": ["Debye temperature, longitudinal speed of sound, transverse speed of sound: rev-vdW-DF2, from the elastic constants"], "in_general": "The elastic constants, from strained cells in the ground state's own method, give the speeds and the Debye temperature. Cahill's model gives the conductivity of a glass, and Slack's formula a rough one for the crystal, with no scattering calculated and the anharmonicity guessed from Poisson's ratio. In our test on 51 measured crystals, with r²SCAN's elastic constants, Slack's was typically off by a factor of 2.6, either way. The ground state's own program gives the stresses. Our own scripts fit the elastic constants to them, and apply the published formulas."}, "values": {"longitudinal_sound_speed_of_a_polycrystal_in_km/s": 5.12, "shear_sound_speed_of_a_polycrystal_in_km/s": 2.26, "Debye_mean_of_the_sound_speeds_in_km/s": 2.51, "highest_sound_speed_in_any_direction_in_km/s": 5.7, "lowest_sound_speed_in_any_direction_in_km/s": 1.22, "acoustic_impedance_of_a_polycrystal_in_MRayl": 38.6, "Debye_temperature_from_the_elastic_constants_in_K": 293, "least_lattice_thermal_conductivity_at_300_K_by_Cahill's_model_in_W/(m_K)": 0.75, "lattice_thermal_conductivity_at_300_K_by_Slack's_formula_in_W/(m_K)": null}, "structure": {"cell": {"a": 3.29, "b": 9.928, "c": 4.039}, "sites": [["Zr", "4c", 0, 0.139, 0.25], ["Ni", "4c", 0, 0.4162, 0.25]], "relaxed_in": "rev-vdW-DF2", "starting_structure": "a measured one from the Crystallography Open Database"}, "notes_on_the_results": {"notes": ["Sound, from the elastic constants by VASP's rev-vdW-DF2: in a polycrystal 5.12 km/s lengthwise and 2.26 in shear, from a bulk modulus of 146 GPa, a shear modulus of 38.7 GPa and a density of 7.55 g/cm³. Its acoustic impedance is 38.6 MRayl.", "The three waves' speeds in km/s are 4.98, 2.97 and 1.22 along a; 5.22, 3.29 and 1.22 along b; 5.21, 3.29 and 2.97 along c. Over all directions they range from 1.22 to 5.70.", "Debye temperature: 293 K, from a mean speed of 2.51 km/s, which is over the single crystal's directions and weights the slowest waves most.", "Cahill's model gives 0.75 W/(m K) at 300 K for the conductivity that its lattice would have as a glass, which is roughly the least that it could have.", "In rev-vdW-DF2 it is a metal, whose electrons carry and scatter heat, so Slack's estimate is left out."]}, "run_times": {"this_calculation": ["The learned potential PET-OMat, finite-difference Hessian to precondition DFT's relaxation, 6 runs (4 atoms): 9 to 14 s each on 4 vCPUs (Intel Xeon), summing to 61 s.", "VASP, rev-vdW-DF2 relaxation in a fixed cell for the elastic constants, 6 runs (4 atoms, 8,712 k-points): from 29 min (2 steps) to 3.0 h (3 steps) on 16 vCPUs, summing to 8.4 h.", "Together these used 135 vCPU-hours."]}}